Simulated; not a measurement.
{"formula": "EuCl4", "space_group": "C2/m", "property": "band gap", "method": {"name": "HSE06, without phonons or spin–orbit coupling", "program": "dft", "known_error": "We have no test on trivalent europium, whose empty 4f level may set the gap, and in our tests on three chalcogenides of divalent europium, whose gaps start from 4f levels, HSE06 was 1 to 1.5 eV narrower than the measured gap."}, "notes": ["HSE06 with spin–orbit coupling isn't set up here for magnets.", "Spin–orbit coupling, which is left out, splits a partly filled f shell, and may change this gap markedly.", "Coordinates of k are in the reciprocal axes of the conventional cell.", "The remaining notes are on the crystal's structure and ground state.", "r²SCAN can make the volume of a compound of divalent Eu 5% too small. It also binds trivalent Eu too weakly, by about 0.6 eV for each Eu atom beyond its usual error, in our test against measurement."], "caution": "The crystal's structure or ground state is in some doubt; see the notes after the results.", "values": {"band_gap_eV": 1.1, "gap_type": "direct", "valence_top_at": "zone-boundary point k = (0, 0, 0.5)", "conduction_bottom_at": "zone-boundary point k = (0, 0, 0.5)", "least_direct_gap_eV": 1.1, "band_gap_with_spin_orbit_eV": null}, "structure": {"cell": {"a": 7.313, "b": 12.792, "c": 6.934, "beta": 98.71}, "sites": [["Eu", "4g", 0, 0.1682, 0], ["Cl", "4i", 0.0682, 0, 0.777], ["Cl", "4i", 0.388, 0, 0.5664], ["Cl", "8j", 0.1682, 0.2991, 0.776]], "relaxed_in": "r²SCAN+rVV10", "starting_structure": "a calculated one from the Alexandria database"}, "ground_state": {"method": "r²SCAN+rVV10", "program": "dft", "energy_above_hull_meV_per_atom": 112, "band_gap_eV": 0.0, "magnetic_order": "ferromagnetic", "kind_of_order_is_decided_in_this_method": false}, "notes_on_the_results": {"notes": ["Both edges belong to the majority spin.", "The valence bands are as high at the zone-boundary point k = (0, 1, 0), to within 0.01 eV.", "The structure was relaxed as a metal's, since r²SCAN+rVV10 leaves it no gap.", "The remaining notes are on the crystal's structure and ground state.", "The crystal's relaxation moved far from the starting structure.", "Its Eu has a moment of about 6 μB, which marks it as trivalent, or nearly so. The real trivalent ion has no moment in its ground state, since its orbital moment, which is left out here, cancels its spin. r²SCAN+rVV10 also puts its one empty majority-spin 4f level at or just above the Fermi level, which closes any real gap or makes it far too narrow.", "The magnetic order is undecided, since the lowest states are too close to rank with confidence.", "r²SCAN puts europium's filled 4f states too high, which often closes a gap, and then makes its magnetic order unreliable. In that functional the crystal's electrons nearly fill whole bands, so the real one may well be a semiconductor.", "r²SCAN+rVV10 can choose the wrong magnetic order in a metal."]}, "run_times": {"this_property": ["HSE06 single point with band energies (10 atoms, 45 k-points, bands at 11 k-points, spin-polarised): 63 s on 16 vCPUs (Intel Xeon)."]}}